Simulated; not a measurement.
{"series": "On surfaces of AlF₃, a metal atom takes 2 NMe₂ in exchange for the surface's halide", "what_changes": "the face or the site", "about": "These values are gathered from the members' own records, and the series may have further members that aren't given here. A pair of members is compared in the methods that have both. The methods disagree on it if two put it in opposite orders, each by more than any stated margin, and it's otherwise too close to tell if one is within that margin. Signs are counted likewise. A percentage is null where the mean size is within the margin. Agreement between methods doesn't show that they're right.", "quantities": [{"quantity": "the energy to take up the last ligand from its acid, in eV", "methods_and_checks": ["A model of a step in thermal atomic layer etching. Materials and reagents are varied systematically, so this pair needn't be a known or workable etch. Each value is the energy of its equation's right side less the left, so a large positive one is a very unfavourable step. What isn't in square brackets is a gas. Each gas is the one written molecule, though some would condense or form dimers, as those of Al and Ga do strongly. Plane-wave PAW DFT, with no zero-point terms. Learned potentials proposed the structures, r²SCAN+rVV10 converged them, and any other method is a single point on those. RPBE has no dispersion term, so can put a state that dispersion binds, as it does a large adsorbed molecule, far too high. This sort missed our check against the temperatures at which chlorosilanes and TiCl₄ begin to etch fluoride powders, which tests only an order. Over 17 cases, the energy of an atom's whole removal from one flat face in r²SCAN+rVV10 put 28 of 38 like pairs (74%) in the measured order, where the mark was 75% and chance gives 50%. Those cases rest on seven slabs, and no other ligand or sort of surface was tested. With two or more ligands on the atom, one search alone can miss a far lower form. "], "members": [{"member": "amorphous AlF₃", "note": "[Al with 1 NMe₂] + HNMe₂ → [Al with 2 NMe₂] + HF. With 2 NMe₂, 1 of the surface's own F has gone to a new site, and that state's energy includes this, on which the methods can differ much. NMe₂ is dimethylamide. Its own record lists a doubt.", "r²SCAN+rVV10": 0.71, "HSE06-D3(BJ)": 0.6, "rev-vdW-DF2": 0.71, "RPBE": 1.44, "ωB97M-V": 0.62}, {"member": "α-AlF₃(01-12) at its fivefold site", "note": "[Al with 1 NMe₂] + HNMe₂ → [Al with 2 NMe₂] + HF. NMe₂ is dimethylamide. By a learned potential, the surface with 2 NMe₂ on its Al atom and 2 F fewer is metastable by about 2.0 eV.", "r²SCAN+rVV10": 1.61, "HSE06-D3(BJ)": 1.6, "rev-vdW-DF2": 1.58, "ωB97M-V": 1.52}, {"member": "α-AlF₃(01-12) at its sixfold site", "note": "[Al with 1 NMe₂] + HNMe₂ → [Al with 2 NMe₂] + HF. NMe₂ is dimethylamide. By a learned potential, the surface with 2 NMe₂ on its Al atom and 2 F fewer is metastable by about 1.3 eV.", "r²SCAN+rVV10": 1.39, "HSE06-D3(BJ)": 1.33, "rev-vdW-DF2": 1.33, "RPBE": 2.19, "ωB97M-V": 1.19}, {"member": "α-AlF₃(01-12) with one added AlF₃ unit", "note": "[Al with 1 NMe₂] + HNMe₂ → [Al with 2 NMe₂] + HF. With 2 NMe₂, the Al atom has moved 3.5 Å from its site. NMe₂ is dimethylamide.", "r²SCAN+rVV10": 0.73, "HSE06-D3(BJ)": 0.67, "rev-vdW-DF2": 0.69, "RPBE": 1.4, "ωB97M-V": 0.63}, {"member": "α-AlF₃(11-20)", "note": "[Al with 1 NMe₂] + HNMe₂ → [Al with 2 NMe₂] + HF. NMe₂ is dimethylamide.", "r²SCAN+rVV10": 0.99, "HSE06-D3(BJ)": 0.98, "rev-vdW-DF2": 0.96, "RPBE": 1.69, "ωB97M-V": 0.89}]}, {"quantity": "the energy for the atom to leave with its ligands, in eV", "methods_and_checks": ["A model of a step in thermal atomic layer etching. Materials and reagents are varied systematically, so this pair needn't be a known or workable etch. Each value is the energy of its equation's right side less the left, so a large positive one is a very unfavourable step. What isn't in square brackets is a gas. Each gas is the one written molecule, though some would condense or form dimers, as those of Al and Ga do strongly. Plane-wave PAW DFT, with no zero-point terms. Learned potentials proposed the structures, r²SCAN+rVV10 converged them, and any other method is a single point on those. RPBE has no dispersion term, so can put a state that dispersion binds, as it does a large adsorbed molecule, far too high. This sort missed our check against the temperatures at which chlorosilanes and TiCl₄ begin to etch fluoride powders, which tests only an order. Over 17 cases, the energy of an atom's whole removal from one flat face in r²SCAN+rVV10 put 28 of 38 like pairs (74%) in the measured order, where the mark was 75% and chance gives 50%. Those cases rest on seven slabs, and no other ligand or sort of surface was tested. With two or more ligands on the atom, one search alone can miss a far lower form. "], "members": [{"member": "amorphous AlF₃", "note": "[Al with 2 NMe₂] → [vacancy] + AlF(NMe₂)₂. With 2 NMe₂, 1 of the surface's own F has gone to a new site, and that state's energy includes this, on which the methods can differ much. Its own record lists a doubt.", "r²SCAN+rVV10": 4.73, "HSE06-D3(BJ)": 4.33, "rev-vdW-DF2": 3.97, "RPBE": 1.53, "ωB97M-V": 4.67}, {"member": "α-AlF₃(01-12) at its fivefold site", "note": "[Al with 2 NMe₂] → [vacancy] + AlF(NMe₂)₂. By a learned potential, the surface with 2 NMe₂ on its Al atom and 2 F fewer is metastable by about 2.0 eV. In r²SCAN+rVV10 the vacancy can heal by 0.7 eV.", "r²SCAN+rVV10": 4.88, "HSE06-D3(BJ)": 4.29, "rev-vdW-DF2": 3.92, "ωB97M-V": 4.77}, {"member": "α-AlF₃(01-12) at its sixfold site", "note": "[Al with 2 NMe₂] → [vacancy] + AlF(NMe₂)₂. By a learned potential, the surface with 2 NMe₂ on its Al atom and 2 F fewer is metastable by about 1.3 eV. In r²SCAN+rVV10 the vacancy can heal by 0.8 eV.", "r²SCAN+rVV10": 5.27, "HSE06-D3(BJ)": 4.72, "rev-vdW-DF2": 4.29, "ωB97M-V": 5.16}, {"member": "α-AlF₃(01-12) with one added AlF₃ unit", "note": "[Al with 2 NMe₂] → [vacancy] + AlF(NMe₂)₂. With 2 NMe₂, the Al atom has moved 3.5 Å from its site.", "r²SCAN+rVV10": 4.43, "HSE06-D3(BJ)": 4.09, "rev-vdW-DF2": 3.75, "RPBE": 1.58, "ωB97M-V": 4.37}, {"member": "α-AlF₃(11-20)", "note": "[Al with 2 NMe₂] → [vacancy] + AlF(NMe₂)₂. In r²SCAN+rVV10 the vacancy can heal by 0.9 eV.", "r²SCAN+rVV10": 4.63, "HSE06-D3(BJ)": 4.17, "rev-vdW-DF2": 3.86, "RPBE": 1.47, "ωB97M-V": 4.52}]}, {"quantity": "the energy of the whole removal from this site, in eV", "methods_and_checks": ["A model of a step in thermal atomic layer etching. Materials and reagents are varied systematically, so this pair needn't be a known or workable etch. Each value is the energy of its equation's right side less the left, so a large positive one is a very unfavourable step. What isn't in square brackets is a gas. Each gas is the one written molecule, though some would condense or form dimers, as those of Al and Ga do strongly. Plane-wave PAW DFT, with no zero-point terms. Learned potentials proposed the structures, r²SCAN+rVV10 converged them, and any other method is a single point on those. RPBE has no dispersion term, so can put a state that dispersion binds, as it does a large adsorbed molecule, far too high. This sort missed our check against the temperatures at which chlorosilanes and TiCl₄ begin to etch fluoride powders, which tests only an order. Over 17 cases, the energy of an atom's whole removal from one flat face in r²SCAN+rVV10 put 28 of 38 like pairs (74%) in the measured order, where the mark was 75% and chance gives 50%. Those cases rest on seven slabs, and no other ligand or sort of surface was tested. With two or more ligands on the atom, one search alone can miss a far lower form. "], "members": [{"member": "amorphous AlF₃", "note": "[surface] + 2 HNMe₂ → [vacancy] + AlF(NMe₂)₂ + 2 HF. Its own record lists a doubt.", "r²SCAN+rVV10": 6.4, "HSE06-D3(BJ)": 5.81, "rev-vdW-DF2": 5.6, "RPBE": 4.53, "ωB97M-V": 6.15}, {"member": "α-AlF₃(01-12) at its fivefold site", "note": "[surface] + 2 HNMe₂ → [vacancy] + AlF(NMe₂)₂ + 2 HF. In r²SCAN+rVV10 the vacancy can heal by 0.7 eV.", "r²SCAN+rVV10": 7.71, "HSE06-D3(BJ)": 7.11, "rev-vdW-DF2": 6.67, "RPBE": 5.34, "ωB97M-V": 7.42}, {"member": "α-AlF₃(01-12) at its sixfold site", "note": "[surface] + 2 HNMe₂ → [vacancy] + AlF(NMe₂)₂ + 2 HF. In r²SCAN+rVV10 the vacancy can heal by 0.8 eV.", "r²SCAN+rVV10": 7.77, "HSE06-D3(BJ)": 7.18, "rev-vdW-DF2": 6.72, "RPBE": 5.42, "ωB97M-V": 7.48}, {"member": "α-AlF₃(01-12) with one added AlF₃ unit", "note": "[surface] + 2 HNMe₂ → [vacancy] + AlF(NMe₂)₂ + 2 HF.", "r²SCAN+rVV10": 5.52, "HSE06-D3(BJ)": 5.07, "rev-vdW-DF2": 4.76, "RPBE": 3.92, "ωB97M-V": 5.27}, {"member": "α-AlF₃(11-20)", "note": "[surface] + 2 HNMe₂ → [vacancy] + AlF(NMe₂)₂ + 2 HF. In r²SCAN+rVV10 the vacancy can heal by 0.9 eV.", "r²SCAN+rVV10": 6.29, "HSE06-D3(BJ)": 5.79, "rev-vdW-DF2": 5.43, "RPBE": 4.34, "ωB97M-V": 6.01}], "agreement": {"margin": 0.03, "all methods but RPBE": {"on_each_member's_sign": {"agree": 5, "disagree": 0}, "on_each_pair's_order": {"agree": 9, "disagree": 0, "too_close_to_tell": 1}}, "all methods": {"on_each_member's_sign": {"agree": 5, "disagree": 0}, "on_each_pair's_order": {"agree": 9, "disagree": 0, "too_close_to_tell": 1}}, "HSE06-D3(BJ) against r²SCAN+rVV10": {"on_each_member's_sign": {"agree": 5, "disagree": 0}, "on_each_pair's_order": {"agree": 9, "disagree": 0, "too_close_to_tell": 1}, "mean_difference": -0.546, "mean_absolute_difference_as_percent_of_the_mean_size": 8.1, "mean_absolute_difference_in_changes_between_members_as_percent_of_their_mean_size": 6.6}, "rev-vdW-DF2 against r²SCAN+rVV10": {"on_each_member's_sign": {"agree": 5, "disagree": 0}, "on_each_pair's_order": {"agree": 10, "disagree": 0}, "mean_difference": -0.902, "mean_absolute_difference_as_percent_of_the_mean_size": 13.4, "mean_absolute_difference_in_changes_between_members_as_percent_of_their_mean_size": 13.9}, "ωB97M-V against r²SCAN+rVV10": {"on_each_member's_sign": {"agree": 5, "disagree": 0}, "on_each_pair's_order": {"agree": 10, "disagree": 0}, "mean_difference": -0.272, "mean_absolute_difference_as_percent_of_the_mean_size": 4.0, "mean_absolute_difference_in_changes_between_members_as_percent_of_their_mean_size": 2.0}, "RPBE against r²SCAN+rVV10": {"on_each_member's_sign": {"agree": 5, "disagree": 0}, "on_each_pair's_order": {"agree": 10, "disagree": 0}, "mean_difference": -2.03, "mean_absolute_difference_as_percent_of_the_mean_size": 30.1, "mean_absolute_difference_in_changes_between_members_as_percent_of_their_mean_size": 34.1}}}, {"quantity": "the energy to take up the last ligand from another reagent, in eV", "methods_and_checks": ["A model of a step in thermal atomic layer etching. Materials and reagents are varied systematically, so this pair needn't be a known or workable etch. Each value is the energy of its equation's right side less the left, so a large positive one is a very unfavourable step. What isn't in square brackets is a gas. Each gas is the one written molecule, though some would condense or form dimers, as those of Al and Ga do strongly. Plane-wave PAW DFT, with no zero-point terms. Learned potentials proposed the structures, r²SCAN+rVV10 converged them, and any other method is a single point on those. RPBE has no dispersion term, so can put a state that dispersion binds, as it does a large adsorbed molecule, far too high. This sort missed our check against the temperatures at which chlorosilanes and TiCl₄ begin to etch fluoride powders, which tests only an order. Over 17 cases, the energy of an atom's whole removal from one flat face in r²SCAN+rVV10 put 28 of 38 like pairs (74%) in the measured order, where the mark was 75% and chance gives 50%. Those cases rest on seven slabs, and no other ligand or sort of surface was tested. With two or more ligands on the atom, one search alone can miss a far lower form. "], "members": [{"member": "amorphous AlF₃", "note": "[Al with 1 NMe₂] + Ga(NMe₂)₃ → [Al with 2 NMe₂] + GaF(NMe₂)₂. With 2 NMe₂, 1 of the surface's own F has gone to a new site, and that state's energy includes this, on which the methods can differ much. Its own record lists a doubt.", "r²SCAN+rVV10": -0.02, "HSE06-D3(BJ)": -0.08, "rev-vdW-DF2": 0.01, "RPBE": 0.53, "ωB97M-V": -0.08}, {"member": "α-AlF₃(01-12) at its fivefold site", "note": "[Al with 1 NMe₂] + Ga(NMe₂)₃ → [Al with 2 NMe₂] + GaF(NMe₂)₂. By a learned potential, the surface with 2 NMe₂ on its Al atom and 2 F fewer is metastable by about 2.0 eV.", "r²SCAN+rVV10": 0.87, "HSE06-D3(BJ)": 0.92, "rev-vdW-DF2": 0.89, "ωB97M-V": 0.82}, {"member": "α-AlF₃(01-12) at its sixfold site", "note": "[Al with 1 NMe₂] + Ga(NMe₂)₃ → [Al with 2 NMe₂] + GaF(NMe₂)₂. By a learned potential, the surface with 2 NMe₂ on its Al atom and 2 F fewer is metastable by about 1.3 eV.", "r²SCAN+rVV10": 0.66, "HSE06-D3(BJ)": 0.65, "rev-vdW-DF2": 0.64, "RPBE": 1.28, "ωB97M-V": 0.49}, {"member": "α-AlF₃(01-12) with one added AlF₃ unit", "note": "[Al with 1 NMe₂] + Ga(NMe₂)₃ → [Al with 2 NMe₂] + GaF(NMe₂)₂. With 2 NMe₂, the Al atom has moved 3.5 Å from its site.", "r²SCAN+rVV10": -0.01, "HSE06-D3(BJ)": -0.02, "rev-vdW-DF2": 0.0, "RPBE": 0.49, "ωB97M-V": -0.07}, {"member": "α-AlF₃(11-20)", "note": "[Al with 1 NMe₂] + Ga(NMe₂)₃ → [Al with 2 NMe₂] + GaF(NMe₂)₂.", "r²SCAN+rVV10": 0.26, "HSE06-D3(BJ)": 0.3, "rev-vdW-DF2": 0.27, "RPBE": 0.78, "ωB97M-V": 0.19}]}, {"quantity": "the energy of the whole removal from this site by that reagent, in eV", "methods_and_checks": ["A model of a step in thermal atomic layer etching. Materials and reagents are varied systematically, so this pair needn't be a known or workable etch. Each value is the energy of its equation's right side less the left, so a large positive one is a very unfavourable step. What isn't in square brackets is a gas. Each gas is the one written molecule, though some would condense or form dimers, as those of Al and Ga do strongly. Plane-wave PAW DFT, with no zero-point terms. Learned potentials proposed the structures, r²SCAN+rVV10 converged them, and any other method is a single point on those. RPBE has no dispersion term, so can put a state that dispersion binds, as it does a large adsorbed molecule, far too high. This sort missed our check against the temperatures at which chlorosilanes and TiCl₄ begin to etch fluoride powders, which tests only an order. Over 17 cases, the energy of an atom's whole removal from one flat face in r²SCAN+rVV10 put 28 of 38 like pairs (74%) in the measured order, where the mark was 75% and chance gives 50%. Those cases rest on seven slabs, and no other ligand or sort of surface was tested. With two or more ligands on the atom, one search alone can miss a far lower form. "], "members": [{"member": "amorphous AlF₃", "note": "[surface] + 2 Ga(NMe₂)₃ → [vacancy] + AlF(NMe₂)₂ + 2 GaF(NMe₂)₂. Its own record lists a doubt.", "r²SCAN+rVV10": 4.93, "HSE06-D3(BJ)": 4.45, "rev-vdW-DF2": 4.21, "RPBE": 2.71, "ωB97M-V": 4.76}, {"member": "α-AlF₃(01-12) at its fivefold site", "note": "[surface] + 2 Ga(NMe₂)₃ → [vacancy] + AlF(NMe₂)₂ + 2 GaF(NMe₂)₂. In r²SCAN+rVV10 the vacancy can heal by 0.7 eV.", "r²SCAN+rVV10": 6.24, "HSE06-D3(BJ)": 5.75, "rev-vdW-DF2": 5.28, "RPBE": 3.52, "ωB97M-V": 6.02}, {"member": "α-AlF₃(01-12) at its sixfold site", "note": "[surface] + 2 Ga(NMe₂)₃ → [vacancy] + AlF(NMe₂)₂ + 2 GaF(NMe₂)₂. In r²SCAN+rVV10 the vacancy can heal by 0.8 eV.", "r²SCAN+rVV10": 6.3, "HSE06-D3(BJ)": 5.82, "rev-vdW-DF2": 5.34, "RPBE": 3.6, "ωB97M-V": 6.08}, {"member": "α-AlF₃(01-12) with one added AlF₃ unit", "note": "[surface] + 2 Ga(NMe₂)₃ → [vacancy] + AlF(NMe₂)₂ + 2 GaF(NMe₂)₂.", "r²SCAN+rVV10": 4.05, "HSE06-D3(BJ)": 3.71, "rev-vdW-DF2": 3.38, "RPBE": 2.1, "ωB97M-V": 3.87}, {"member": "α-AlF₃(11-20)", "note": "[surface] + 2 Ga(NMe₂)₃ → [vacancy] + AlF(NMe₂)₂ + 2 GaF(NMe₂)₂. In r²SCAN+rVV10 the vacancy can heal by 0.9 eV.", "r²SCAN+rVV10": 4.82, "HSE06-D3(BJ)": 4.42, "rev-vdW-DF2": 4.05, "RPBE": 2.52, "ωB97M-V": 4.61}], "agreement": {"margin": 0.03, "all methods but RPBE": {"on_each_member's_sign": {"agree": 5, "disagree": 0}, "on_each_pair's_order": {"agree": 9, "disagree": 0, "too_close_to_tell": 1}}, "all methods": {"on_each_member's_sign": {"agree": 5, "disagree": 0}, "on_each_pair's_order": {"agree": 9, "disagree": 0, "too_close_to_tell": 1}}, "HSE06-D3(BJ) against r²SCAN+rVV10": {"on_each_member's_sign": {"agree": 5, "disagree": 0}, "on_each_pair's_order": {"agree": 9, "disagree": 0, "too_close_to_tell": 1}, "mean_difference": -0.438, "mean_absolute_difference_as_percent_of_the_mean_size": 8.3, "mean_absolute_difference_in_changes_between_members_as_percent_of_their_mean_size": 6.4}, "rev-vdW-DF2 against r²SCAN+rVV10": {"on_each_member's_sign": {"agree": 5, "disagree": 0}, "on_each_pair's_order": {"agree": 10, "disagree": 0}, "mean_difference": -0.816, "mean_absolute_difference_as_percent_of_the_mean_size": 15.5, "mean_absolute_difference_in_changes_between_members_as_percent_of_their_mean_size": 13.9}, "ωB97M-V against r²SCAN+rVV10": {"on_each_member's_sign": {"agree": 5, "disagree": 0}, "on_each_pair's_order": {"agree": 10, "disagree": 0}, "mean_difference": -0.2, "mean_absolute_difference_as_percent_of_the_mean_size": 3.8, "mean_absolute_difference_in_changes_between_members_as_percent_of_their_mean_size": 2.4}, "RPBE against r²SCAN+rVV10": {"on_each_member's_sign": {"agree": 5, "disagree": 0}, "on_each_pair's_order": {"agree": 10, "disagree": 0}, "mean_difference": -2.38, "mean_absolute_difference_as_percent_of_the_mean_size": 45.1, "mean_absolute_difference_in_changes_between_members_as_percent_of_their_mean_size": 34.1}}}]}